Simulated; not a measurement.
{"formula": "BaYSn", "space_group": "P4/nmm", "property": "electric field gradients and quadrupole couplings", "method": {"name": "r²SCAN", "program": "dft", "known_error": "In our tests on 74 crystals, none a known magnet or with a U, 83 quadrupole couplings lay typically 10% from the measured ones, but small ones can be far off, and in four salts with nearly degenerate d orbitals Fe's Mössbauer splittings were mostly 1.6 to 3 times too large."}, "notes": ["The gradients are for atoms at rest. Vzz is the tensor's principal value of largest size. A coupling is the size of eQVzz/h, for the isotope's tabulated quadrupole moment Q (Stone, IAEA, INDC(NDS)-0833, 2021).", "Spin–orbit coupling is left out, which can move the gradients at and beside Sn. In our tests it moved some heavy elements' by next to nothing, and Bi's in Bi₂Se₃ by over half.", "The gradients are those of the magnetic state, whose order, uneven filling of the orbitals or slight distortion can give a site a gradient or an asymmetry that the structure's symmetry forbids. Where it makes a site's atoms differ, the largest is given. An NQR line leaves out the hyperfine field of that order, which would split it.", "The remaining notes are on the crystal's structure and ground state.", "r²SCAN can give a metal moments that are too large, or that the real one lacks, and can choose the wrong order."], "caution": "Some of these results are doubtful; see the notes after them.", "structure": {"origin_choice": 2, "cell": {"a": 5.035, "c": 8.936}, "sites": [["Ba", "2c", 0.25, 0.25, 0.3525], ["Y", "2a", 0.75, 0.25, 0], ["Sn", "2c", 0.25, 0.25, 0.7755]], "relaxed_in": "r²SCAN", "starting_structure": "a calculated one from the Alexandria database"}, "values": {"sites": {"Ba": {"Vzz_1e21_V_per_m2": -1.01, "asymmetry": 0.0, "Vzz_axis": "along c (towards a neighbouring Sn)", "isotope": "137Ba", "quadrupole_coupling_size_MHz": 5.74, "highest_NQR_line_MHz": 2.87}, "Y": {"Vzz_1e21_V_per_m2": 0.6, "asymmetry": 0.0}, "Sn": {"Vzz_1e21_V_per_m2": 3.16, "asymmetry": 0.0}}}, "ground_state": {"method": "r²SCAN", "program": "dft", "energy_above_hull_meV_per_atom": 25, "magnetic_order": "antiferromagnetic"}, "notes_on_the_results": {"notes": ["At Y and Sn, a coarser mesh of k-points may change the gradient by up to a quarter, or by 0.04 × 10²¹ V/m² where it is small."]}, "run_times": {"this_property": ["r²SCAN single point with electric field gradients, 2 runs (12 atoms, spin-polarised): 35 s (196 k-points) and 70 s (486 k-points) on 16 vCPUs (AMD EPYC)."]}}